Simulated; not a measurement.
{"formula": "LaCu3Fe4O12", "space_group": "Im-3", "property": "orbital make-up of the electronic states", "method": {"name": "r²SCAN+U (U = 2.5 eV on Fe), with Löwdin's projections of the states", "program": "our DFT code", "known_error": "In our tests on eleven compounds of Cr to Ni, VASP's U, which acts on other orbitals than our DFT code's, gave the d states 1 to 9 points more of the valence edge, in one made the lowest empty state another band's, and moved the d states' centre up by up to 0.4 eV and the anion's p down by up to 0.6 in the five where those were compared, while another choice of orbitals often changes a share by 10 to 60% of itself."}, "notes": ["Our DFT code projects the states on free atoms' orbitals, made orthogonal by Löwdin's method, and our own script averages over energy, so counts and shares are approximate.", "A shell's centre is the mean energy of the middle 80% of its filled states, over all its element's atoms, and its marks are the means around their 10% and 90% points. Its count includes its share of the bonds, so a formally empty shell has one too.", "What a shell has below the lowest energy that is counted, as in the 2s bands of N, O and F, is left out, so its count can be short.", "Energies are from the valence-band top, and states are counted down to −12 eV. A shell may have gaps between its marks, so its centre is a mean and needn't be a level. Weight in a distant band can pull a mark far out, and the centre too.", "The U lowers the filled states of the shell that it acts on and raises the empty ones, so these figures depend on its size.", "The shares of the highest filled and the lowest empty state are means over any states that are degenerate with them. Those within 0.3 eV can differ, since a flatter band nearby can outweigh that state.", "The rest of the states lies in shells that aren't named, such as most elements' outer s, or in no orbital, as between the atoms. Most metals' empty p shells aren't projected on, so their neighbours' counts and shares take in part of that weight.", "The d shell of La is wide enough to take in part of the neighbours' states, so its weight in the filled states can be too high.", "The f shell of La is empty in the free atom, so its count is mixed in from other states, and its weight in the filled states depends much on the projection.", "The remaining notes are on the crystal's structure and ground state.", "The measured crystal that matches it was made under high pressure, and may be only metastable at normal pressure.", "In our tests on oxides, the gap in r²SCAN with a U missed measured ones by 0.5 eV on average, and was about as often too wide as too narrow.", "r²SCAN+U can choose the wrong magnetic order, or give one to a crystal that really has none."], "values": {"filled_shells": {"La 5d": {"electrons_per_atom": 1.2, "centre_eV": -3.22, "lower_mark_eV": -6.1, "upper_mark_eV": -1.0}, "La 4f": {"electrons_per_atom": 0.2, "centre_eV": -2.12, "lower_mark_eV": -5.2, "upper_mark_eV": -0.6}, "Cu 3d": {"electrons_per_atom": 9.0, "centre_eV": -2.77, "lower_mark_eV": -5.0, "upper_mark_eV": -1.0}, "Fe 3d": {"electrons_per_atom": 5.6, "centre_eV": -5.58, "lower_mark_eV": -6.8, "upper_mark_eV": -1.5}, "O 2p": {"electrons_per_atom": 5.0, "centre_eV": -2.93, "lower_mark_eV": -5.8, "upper_mark_eV": -0.6}}, "shares_within_0.3_eV_of_the_valence_band_top_percent": {"O 2p": 71, "Fe 3d": 16, "Cu 3d": 10, "the rest": 3}, "shares_within_0.3_eV_of_the_conduction_band_bottom_percent": {"O 2p": 50, "Cu 3d": 35, "Fe 3d": 10, "La 5d": 1, "the rest": 5}, "shares_of_the_highest_filled_state_percent": {"O 2p": 73, "Fe 3d": 14, "Cu 3d": 9, "the rest": 3}, "shares_of_the_lowest_empty_state_percent": {"O 2p": 45, "Cu 3d": 37, "Fe 3d": 11, "La 5d": 1, "the rest": 5}}, "structure": {"cell": {"a": 7.425}, "sites": [["La", "2a", 0, 0, 0], ["Cu", "6b", 0, 0.5, 0.5], ["Fe", "8c", 0.25, 0.25, 0.25], ["O", "24g", 0, 0.1673, 0.313]], "relaxed_in": "r²SCAN+U (U = 2.5 eV on Fe)", "starting_structure": "a measured one from the Crystallography Open Database"}, "ground_state": {"method": "r²SCAN+U", "program": "our DFT code", "energy_above_hull_meV_per_atom": 0, "magnetic_order": "antiferromagnetic"}, "run_times": {"this_property": ["Our DFT code, r²SCAN+U single point with density of states (40 atoms, 4×4×4 k-mesh, 8×8×8 k-mesh for the density of states, spin-polarised): 61 s on 16 vCPUs (AMD EPYC)."]}}